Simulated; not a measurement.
{"material": "amorphous SiO₂/largely crystalline HfO₂ with an oxide layer of 50% Sn and 50% Sr", "family": "dipole layers between amorphous silica and largely crystalline hafnia", "design": {"dopant": "Sr", "codopant": "Sn", "share": 50}, "added_cations_1e14_per_cm2": {"Sn": 3.63, "Sr": 3.63}, "method": "Learned potentials made this structure. NEP89 quenched the two films, and PET-MAD relaxed them, and then, with every mass set to 25 u, melted the middle of the stack at 5000 K, held it at 3200 K for 4.5 ps, cooled it to 1400 K in 9 ps and then to 100 K, and relaxed it. r²SCAN at 500 eV (PAW, Γ point, dipole correction) then relaxed it for up to 12 steps, towards 0.12 eV/Å. Atoms tagged 0 stayed where the potentials put them, and those tagged 2 moved as one body. The undoped stacks' and crystalline oxides' values were calculated beforehand in the DFT code, with the same PAW files. A threshold shift is the vacuum step of a blank, which is the same stack with a layer of HfO₂, less this stack's.", "check_against_measurements": "This method missed its check: for six elements, differences between mean shifts were 0.32 V off, where 0.25 was allowed and predicting no change gives 0.44. That supports a large change's direction, and not its size. The other quantities are unchecked. No measured shift was compared for Sn. Measured with Sr alone, in other stacks: the most negative of five caps of unknown dose (Kirsch et al., Applied Physics Letters, 2008), whose shifts were 0.25 to 0.6 V in size (Sivasubramani et al., VLSI Symposium 2007).", "limits": "There is no silicon channel, gate metal or fixed charge, and the layer was put at the interface by hand. The potentials have no explicit long-range electrostatics. PET-MAD's energies favour large dipoles more than r²SCAN's do, so it probably exaggerates differences between layers. The slab's free faces can set its gap. The melt's height is fixed by an assumed volume for each oxide, which the added thickness mostly repeats.", "note": "This is one small glass. Its step scatters from glass to glass by 0.6 to 1.2 V, depending on the layer, so only the mean of many is a prediction. A state's shares are as the DFT code divides it among the atoms, and another division would give other shares.", "zero_of_the_shifts": "The blank only adds HfO₂ to HfO₂, which should shift nothing, yet its vacuum step lies 0.26 ± 0.05 V from that of the stack with no layer, for an unknown cause. So the zero of these shifts is unsure by about that much, and those from the blank were mostly more negative than the measured ones.", "threshold_shift_of_all_cells_V": {"mean": -0.624, "standard_error": 0.077, "cells": 123, "mean_from_the_stack_with_no_layer": -0.378}, "r2SCAN": {"vacuum_step_hafnia_less_silica_eV": -1.004, "slab_gap_eV": 2.78, "highest_filled_state_shares": {"Si": 0.04, "O": 0.94, "Hf": 0.0, "Sr": 0.01, "Sn": 0.0}, "lowest_empty_state_shares": {"Si": 0.02, "O": 0.59, "Hf": 0.05, "Sr": 0.01, "Sn": 0.33}, "threshold_shift_V": -1.078, "largest_force_left_eV_per_angstrom": 0.087, "dopants": {"Sn": {"effective_coordination_number": 4.16, "oxygen_bond_angstrom": 1.98, "share_of_its_oxygens_on_Si": 0.33, "share_of_its_oxygens_on_Hf": 0.53}, "Sr": {"effective_coordination_number": 4.64, "oxygen_bond_angstrom": 2.52, "share_of_its_oxygens_on_Si": 0.56, "share_of_its_oxygens_on_Hf": 0.33}}, "Si_O_Si_bridges": 43, "oxygens_on_one_Si": 10, "O_O_bonds": 0}, "structure_from_the_learned_potentials": {"cell_angstrom": [10.5, 10.5, 29.0], "elements": "Si Si Si O O Si O Si O O O O O Si O Si O Si O O O Si O O Si O O O O O Si Si Si O Si Si O Si O O O O Si O Si O O O O O Si Si O O O Si Si O O O Si O O Si O O O O O O O O Hf O O O Hf O O O O O O O O O O O Hf Hf O O O O Hf O Hf Hf Hf Hf Hf O O O O Hf O Hf O Hf Hf O O O O Hf O O Hf O Hf Hf Hf O O Hf Hf O Hf Hf O O O O Hf O O O O O O O O O O O Sr Sn O O Sn O O Sn O Sr O O O O O Sr Sn Sr", "tags": "10000010011110101010001000001111110011000001101000111111111011110110100012221221221222211111122111212121121212221121112221122111221221211122122111111111111111111111", "positions_angstrom": [[1.265, 6.301, 13.892], [4.351, 6.326, 8.733], [2.448, 8.462, 7.884], [2.838, 4.144, 6.044], [7.627, 9.33, 5.187], [5.653, 1.527, 7.634], [5.031, 0.915, 8.98], [7.677, 0.293, 5.881], [6.146, 0.677, 6.314], [1.959, 6.684, 12.437], [7.494, 6.189, 14.265], [3.702, 6.245, 10.256], [10.17, 6.393, 13.853], [7.079, 5.138, 5.987], [7.445, 9.386, 10.673], [1.261, 4.443, 6.294], [0.414, 3.081, 10.221], [0.442, 7.311, 6.235], [4.832, 9.324, 10.551], [1.574, 8.473, 6.501], [0.241, 3.421, 5.493], [9.214, 2.897, 5.809], [8.426, 2.848, 11.3], [8.537, 1.519, 5.15], [8.112, 7.9, 5.817], [5.745, 7.101, 8.575], [7.882, 7.853, 7.438], [10.353, 6.924, 7.686], [9.005, 4.525, 9.458], [8.577, 7.761, 12.366], [0.266, 7.294, 9.248], [8.39, 8.113, 10.808], [8.02, 4.36, 10.809], [0.598, 5.875, 9.959], [7.291, 6.694, 8.427], [4.309, 4.074, 6.723], [8.644, 5.209, 12.069], [8.675, 6.356, 13.177], [3.362, 9.729, 8.232], [4.557, 2.524, 7.035], [8.149, 4.062, 5.425], [8.451, 0.153, 7.299], [8.473, 1.536, 8.167], [9.881, 8.308, 10.182], [3.947, 10.372, 9.634], [7.405, 5.312, 7.578], [1.545, 8.291, 9.222], [3.285, 7.091, 7.799], [7.002, 2.208, 8.237], [9.685, 7.836, 5.382], [6.096, 9.875, 11.509], [9.71, 2.067, 10.752], [7.903, 6.846, 9.902], [4.523, 6.285, 12.787], [1.229, 2.618, 13.023], [0.048, 1.596, 13.492], [2.445, 3.572, 13.357], [9.232, 1.139, 9.52], [0.618, 0.288, 14.173], [4.376, 4.826, 8.157], [3.313, 5.917, 11.787], [6.48, 4.488, 10.549], [3.012, 4.301, 11.97], [0.122, 4.421, 9.324], [0.984, 4.418, 7.914], [2.885, 0.6, 10.543], [6.131, 9.045, 12.934], [9.368, 2.627, 7.407], [9.405, 2.477, 14.237], [7.318, 6.586, 5.252], [1.026, 5.926, 5.656], [5.529, 4.662, 5.797], [1.422, 9.874, 19.732], [3.889, 6.375, 22.027], [6.376, 1.129, 23.786], [3.889, 9.875, 22.029], [6.281, 2.919, 19.658], [6.418, 6.376, 21.83], [1.171, 6.371, 21.85], [10.493, 4.858, 20.127], [6.375, 4.627, 23.784], [3.577, 1.122, 23.847], [5.11, 1.087, 20.136], [8.816, 8.123, 23.85], [1.131, 4.622, 23.807], [6.376, 8.132, 23.78], [9.146, 2.868, 22.035], [8.331, 1.271, 16.758], [6.552, 10.06, 19.786], [4.165, 8.128, 18.564], [2.518, 4.674, 19.688], [0.29, 6.595, 18.047], [5.446, 9.816, 18.129], [6.418, 9.882, 21.826], [2.428, 6.373, 23.43], [5.564, 8.077, 20.124], [1.555, 6.422, 19.748], [9.533, 4.867, 18.382], [10.263, 1.12, 22.33], [9.266, 0.937, 18.582], [7.669, 9.874, 23.414], [5.862, 6.648, 17.903], [1.173, 9.874, 21.849], [7.666, 4.3, 19.254], [4.179, 0.787, 16.188], [2.428, 2.871, 23.43], [5.485, 7.883, 15.536], [10.26, 4.62, 22.332], [0.111, 8.188, 20.131], [7.669, 6.373, 23.417], [2.428, 9.873, 23.43], [9.145, 9.871, 22.033], [2.893, 6.741, 17.965], [2.403, 1.226, 19.632], [6.42, 2.872, 21.827], [1.575, 3.091, 19.078], [10.432, 0.795, 20.218], [5.452, 2.494, 17.903], [7.668, 2.87, 23.416], [3.576, 8.123, 23.846], [5.007, 4.625, 22.311], [4.485, 2.829, 15.933], [6.625, 6.112, 19.705], [1.173, 2.867, 21.848], [3.891, 2.874, 22.031], [9.501, 8.157, 18.198], [3.95, 0.992, 18.269], [8.427, 6.636, 19.038], [5.006, 8.126, 22.308], [5.008, 1.125, 22.31], [6.328, 2.617, 15.166], [1.132, 8.124, 23.807], [8.815, 4.62, 23.848], [2.772, 8.124, 20.075], [10.262, 8.123, 22.332], [5.296, 4.643, 20.202], [0.174, 9.902, 17.979], [0.921, 4.32, 17.33], [1.132, 1.124, 23.807], [8.818, 1.119, 23.849], [1.781, 4.779, 14.271], [9.146, 6.372, 22.038], [3.575, 4.624, 23.845], [10.011, 2.803, 18.477], [8.338, 8.009, 16.556], [8.235, 9.542, 18.958], [2.072, 9.792, 15.699], [2.296, 5.495, 16.549], [10.154, 1.061, 11.95], [2.888, 9.677, 18.102], [8.172, 2.929, 15.694], [7.625, 1.357, 19.696], [1.816, 7.036, 15.247], [4.691, 7.994, 13.72], [4.042, 4.767, 16.101], [4.976, 2.74, 11.032], [3.115, 9.088, 13.666], [8.235, 4.764, 16.564], [3.631, 2.817, 14.082], [2.855, 2.576, 17.547], [6.041, 0.904, 11.806], [6.447, 10.316, 15.779], [6.999, 6.618, 16.159], [1.521, 9.693, 11.882]]}, "structure_after_r2SCAN": {"cell_angstrom": [10.5, 10.5, 29.0], "elements": "Si Si Si O O Si O Si O O O O O Si O Si O Si O O O Si O O Si O O O O O Si Si Si O Si Si O Si O O O O Si O Si O O O O O Si Si O O O Si Si O O O Si O O Si O O O O O O O O Hf O O O Hf O O O O O O O O O O O Hf Hf O O O O Hf O Hf Hf Hf Hf Hf O O O O Hf O Hf O Hf Hf O O O O Hf O O Hf O Hf Hf Hf O O Hf Hf O Hf Hf O O O O Hf O O O O O O O O O O O Sr Sn O O Sn O O Sn O Sr O O O O O Sr Sn Sr", "tags": "10000010011110101010001000001111110011000001101000111111111011110110100012221221221222211111122111212121121212221121112221122111221221211122122111111111111111111111", "positions_angstrom": [[1.441, 6.236, 13.806], [4.351, 6.326, 8.733], [2.448, 8.462, 7.884], [2.838, 4.144, 6.044], [7.627, 9.33, 5.187], [5.653, 1.527, 7.634], [5.049, 0.9, 8.975], [7.677, 0.293, 5.881], [6.146, 0.677, 6.314], [2.1, 6.657, 12.355], [7.681, 6.071, 14.122], [3.769, 6.297, 10.248], [10.35, 6.388, 13.768], [7.079, 5.138, 5.987], [7.466, 9.376, 10.648], [1.261, 4.443, 6.294], [0.453, 3.085, 10.202], [0.442, 7.311, 6.235], [4.858, 9.33, 10.558], [1.574, 8.473, 6.501], [0.241, 3.421, 5.493], [9.214, 2.897, 5.809], [8.477, 2.838, 11.28], [8.537, 1.519, 5.15], [8.112, 7.9, 5.817], [5.745, 7.101, 8.575], [7.882, 7.853, 7.438], [10.353, 6.924, 7.686], [9.027, 4.497, 9.396], [8.673, 7.768, 12.336], [0.276, 7.291, 9.239], [8.421, 8.114, 10.778], [8.097, 4.352, 10.775], [0.601, 5.878, 9.96], [7.291, 6.694, 8.427], [4.309, 4.074, 6.723], [8.862, 5.215, 11.938], [8.874, 6.331, 13.066], [3.362, 9.729, 8.232], [4.557, 2.524, 7.035], [8.149, 4.062, 5.425], [8.451, 0.153, 7.299], [8.473, 1.536, 8.167], [9.894, 8.329, 10.135], [3.964, 10.362, 9.63], [7.405, 5.312, 7.578], [1.566, 8.274, 9.227], [3.285, 7.091, 7.799], [7.002, 2.208, 8.237], [9.685, 7.836, 5.382], [6.136, 9.873, 11.497], [9.76, 2.058, 10.719], [7.925, 6.842, 9.892], [4.682, 6.312, 12.762], [1.56, 2.47, 12.837], [0.296, 1.589, 13.363], [2.672, 3.518, 13.245], [9.242, 1.133, 9.506], [0.764, 0.257, 14.077], [4.376, 4.826, 8.157], [3.477, 5.923, 11.772], [6.553, 4.519, 10.574], [3.226, 4.302, 11.893], [0.144, 4.424, 9.316], [0.984, 4.418, 7.914], [2.905, 0.588, 10.534], [6.23, 9.067, 12.933], [9.368, 2.627, 7.407], [9.784, 2.62, 14.079], [7.318, 6.586, 5.252], [1.026, 5.926, 5.656], [5.529, 4.662, 5.797], [2.067, 9.804, 19.434], [4.569, 6.301, 21.726], [7.056, 1.055, 23.485], [4.569, 9.8, 21.728], [6.924, 2.849, 19.371], [7.099, 6.301, 21.528], [1.852, 6.297, 21.549], [11.156, 4.752, 19.838], [7.056, 4.552, 23.482], [4.257, 1.047, 23.546], [5.768, 1.024, 19.848], [9.496, 8.049, 23.548], [1.811, 4.548, 23.505], [7.056, 8.057, 23.478], [9.826, 2.794, 21.734], [8.803, 1.252, 16.517], [7.196, 9.98, 19.478], [4.807, 8.085, 18.236], [3.148, 4.607, 19.376], [0.926, 6.496, 17.731], [6.081, 9.783, 17.829], [7.098, 9.808, 21.524], [3.108, 6.298, 23.129], [6.208, 8.017, 19.823], [2.215, 6.371, 19.463], [10.143, 4.779, 18.108], [10.944, 1.046, 22.028], [9.877, 0.852, 18.271], [8.349, 9.799, 23.113], [6.405, 6.537, 17.696], [1.853, 9.799, 21.548], [8.314, 4.23, 19.025], [4.736, 0.786, 15.925], [3.108, 2.797, 23.128], [5.811, 7.886, 15.513], [10.941, 4.546, 22.031], [0.764, 8.107, 19.805], [8.349, 6.299, 23.115], [3.108, 9.798, 23.129], [9.825, 9.797, 21.732], [3.497, 6.707, 17.698], [3.056, 1.154, 19.401], [7.101, 2.797, 21.526], [2.137, 3.011, 18.907], [11.081, 0.736, 19.903], [6.023, 2.507, 17.629], [8.349, 2.795, 23.114], [4.256, 8.048, 23.545], [5.687, 4.551, 22.009], [4.915, 2.855, 15.713], [7.274, 6.035, 19.456], [1.853, 2.792, 21.546], [4.572, 2.8, 21.73], [10.122, 8.072, 17.871], [4.583, 0.953, 18.024], [9.058, 6.573, 18.744], [5.686, 8.052, 22.007], [5.688, 1.05, 22.008], [6.746, 2.665, 14.903], [1.812, 8.05, 23.506], [9.495, 4.545, 23.546], [3.432, 8.072, 19.788], [10.942, 8.049, 22.031], [5.946, 4.568, 19.917], [0.792, 9.834, 17.651], [1.462, 4.186, 17.095], [1.812, 1.05, 23.506], [9.498, 1.045, 23.547], [1.93, 4.692, 14.131], [9.826, 6.298, 21.736], [4.255, 4.55, 23.544], [10.584, 2.711, 18.229], [8.865, 7.935, 16.285], [8.897, 9.446, 18.696], [2.474, 10.135, 15.579], [2.717, 5.494, 16.357], [10.262, 1.048, 11.881], [3.509, 9.644, 17.827], [8.548, 2.95, 15.546], [8.255, 1.274, 19.387], [2.102, 6.971, 15.093], [4.844, 7.972, 13.775], [4.442, 4.794, 15.797], [5.086, 2.729, 10.955], [3.295, 9.082, 13.614], [8.756, 4.761, 16.368], [3.88, 2.781, 13.956], [3.403, 2.488, 17.31], [6.116, 0.904, 11.791], [6.913, 10.34, 15.353], [7.441, 6.615, 15.985], [1.627, 9.611, 11.873]]}, "run_times": ["melt and quench of 2 cells with the learned potential PET-MAD, 64 runs (164 atoms): 2,154 to 6,388 s each on 4 vCPUs (AMD EPYC, Intel Xeon).", "r²SCAN relaxation, 127 runs (164 atoms): 113 to 1,072 s each on 16 vCPUs (AMD EPYC, Intel Xeon).", "HSE06 single point, 3 runs (164 atoms): 432 to 1,224 s each on 16 vCPUs (AMD EPYC, Intel Xeon)."]}